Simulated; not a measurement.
{"formula": "NbSBr", "space_group": "F-43m", "property": "orbital make-up of the electronic states", "method": {"name": "r²SCAN, with Löwdin's projections of the states", "program": "our DFT code", "known_error": "In our tests on 61 crystals, our DFT code and VASP agreed within 0.05 eV on a centre and 1 point on a share nine times in ten, but another choice of orbitals often changes a share by 10 to 60% of itself, and typically moves a centre by 0.1 eV, or by 0.3 for an early metal's d and 0.7 for a metal's p."}, "notes": ["Our DFT code projects the states on free atoms' orbitals, made orthogonal by Löwdin's method, and our own script averages over energy, so counts and shares are approximate.", "A shell's centre is the mean energy of the middle 80% of its filled states, over all its element's atoms, and its marks are the means around their 10% and 90% points. Its count includes its share of the bonds, so a formally empty shell has one too.", "Energies are from the valence-band top, and states are counted down to −17 eV. A shell may have gaps between its marks, so its centre is a mean and needn't be a level. Weight in a distant band can pull a mark far out, and the centre too.", "The shares of the highest filled and the lowest empty state are means over any states that are degenerate with them. Those within 0.3 eV can differ, since a flatter band nearby can outweigh that state.", "The rest of the states lies in shells that aren't named, such as most elements' outer s, or in no orbital, as between the atoms. Most metals' empty p shells aren't projected on, so their neighbours' counts and shares take in part of that weight.", "These states are calculated without spin–orbit coupling, which would split Br 4p.", "The remaining notes are on the crystal's structure and ground state.", "r²SCAN can choose the wrong magnetic order, or give one to a crystal that really has none."], "caution": "The crystal's structure or ground state is in some doubt; see the notes after the results.", "structure": {"cell": {"a": 10.337}, "sites": [["Nb", "16e", 0.1005, 0.1005, 0.1005], ["S", "16e", 0.8711, 0.8711, 0.8711], ["Br", "16e", 0.3717, 0.3717, 0.3717]], "relaxed_in": "r²SCAN", "starting_structure": "a calculated one from the Materials Project"}, "values": {"filled_shells": {"Nb 4d": {"electrons_per_atom": 4.0, "centre_eV": -2.9, "lower_mark_eV": null, "upper_mark_eV": -0.3}, "S 3p": {"electrons_per_atom": 4.3, "centre_eV": -3.68, "lower_mark_eV": -5.3, "upper_mark_eV": -2.2}, "Br 4p": {"electrons_per_atom": 5.3, "centre_eV": -3.97, "lower_mark_eV": -5.5, "upper_mark_eV": -2.5}}, "shares_within_0.3_eV_of_the_valence_band_top_percent": {"Nb 4d": 80, "S 3p": 11, "Br 4p": 4, "the rest": 4}, "shares_within_0.3_eV_of_the_conduction_band_bottom_percent": {"Nb 4d": 81, "S 3p": 11, "Br 4p": 3, "the rest": 5}, "shares_of_the_highest_filled_state_percent": {"Nb 4d": 82, "S 3p": 14, "Br 4p": 2, "the rest": 2}, "shares_of_the_lowest_empty_state_percent": {"Nb 4d": 78, "S 3p": 10, "Br 4p": 5, "the rest": 7}, "other_spins_edge_below_the_valence_band_top_eV": 0.36, "other_spins_edge_above_the_conduction_band_bottom_eV": 0.22, "top_and_bottom_have_opposite_spins": true}, "ground_state": {"method": "r²SCAN", "program": "our DFT code", "energy_above_hull_meV_per_atom": 14, "magnetic_order": "ferromagnetic", "kind_of_order_is_decided_in_this_method": false}, "notes_on_the_results": {"notes": ["Part of Nb 4d lies far down, among the s bands, which pull its lower mark down to −8.1 eV, so that isn't given as a value.", "The remaining notes are on the crystal's structure and ground state.", "The magnetic order is undecided, since the lowest states are too close to rank with confidence.", "A distortion to a lower symmetry strains the crystal by up to 2.2% and shifts atoms by up to 0.10 Å, which is averaged out in the structure that is given.", "Without a U, the gap in r²SCAN of a compound with moments on an open d shell can be several times too narrow."]}, "run_times": {"this_property": ["Our DFT code, r²SCAN single point with density of states (12 atoms, 5×5×5 k-mesh, 9×9×9 k-mesh for the density of states, spin-polarised): 69 s on 16 vCPUs (Intel Xeon)."]}}